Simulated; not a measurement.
{"formula": "C5H5NS", "space_group": "P2_1/c", "property": "effective masses", "method": {"name": "r²SCAN+rVV10 without spin–orbit coupling or phonons, as the bare bands' conductivity masses, averaged over each edge's carriers at 300 K", "program": "The DFT code and BoltzTraP2 26.3.1"}, "notes": ["A carrier's mass is the harmonic mean over directions.", "The distance to the next band is the least at one k-point, among the states within 0.1 eV of the edge.", "Coordinates of k are in the reciprocal axes of the conventional cell.", "The remaining notes are on the crystal's structure and ground state.", "In a crystal of molecules, the gap in r²SCAN+rVV10 was typically 35 to 45% narrower than by G₀W₀ in our tests."], "caution": "Some of these results are doubtful; see the notes after them.", "values": {"electron_mass_mₑ": 3.1, "electron_masses_by_direction_mₑ": {"along c": 1.6, "along b": 3.4, "along a": 21}, "electron_density_of_states_mass_mₑ": 5.6, "effective_density_of_conduction_states_at_300_K_per_cm3": 3.3e+20, "conduction_bottom_at": "near k = (0, 0.41, 0)", "distance_to_the_next_conduction_band_eV": 0.0, "hole_mass_mₑ": 3.9, "hole_masses_by_direction_mₑ": {"at 18° from [10−1]": 2.2, "along b": 4.3, "at 10° from [101]": 12}, "hole_density_of_states_mass_mₑ": 4.6, "effective_density_of_valence_states_at_300_K_per_cm3": 2.5e+20, "valence_top_at": "zone-boundary point k = (0.5, 0, 0)", "distance_to_the_next_valence_band_eV": 0.0}, "structure": {"cell": {"a": 6.926, "b": 6.087, "c": 11.642, "beta": 90.41}, "sites": [["C", "4e", 0.1802, 0.2339, 0.3613], ["C", "4e", 0.1786, 0.1257, 0.7696], ["C", "4e", 0.2532, 0.0169, 0.3506], ["C", "4e", 0.3166, 0.1064, 0.1511], ["C", "4e", 0.3221, 0.5408, 0.7399], ["H", "4e", 0.1196, 0.2107, 0.9416], ["H", "4e", 0.1256, 0.5411, 0.2756], ["H", "4e", 0.2439, 0.0773, 0.5981], ["H", "4e", 0.3691, 0.0683, 0.0661], ["H", "4e", 0.3808, 0.7029, 0.7245], ["N", "4e", 0.2453, 0.1896, 0.6663], ["S", "4e", 0.2555, 0.6638, 0.9626]], "relaxed_in": "r²SCAN+rVV10", "starting_structure": "a measured one from the Crystallography Open Database"}, "ground_state": {"method": "r²SCAN+rVV10", "program": "dft", "energy_above_hull_meV_per_atom": 183, "magnetic_order": "none"}, "notes_on_the_results": {"notes": ["HSE06 puts the valence top near k = (0.17, 0, −0.5), so the holes' masses may differ from these.", "A check of the slopes at some points suggests that the interpolation makes the holes about 9% too heavy.", "The remaining notes are on the crystal's structure and ground state.", "Its volume ends 6% smaller than in the measured structure from which it began. The calculation leaves out thermal and zero-point expansion."], "on_the_method": {"known_error": "We have no test on crystals of molecules or on bands as narrow as its electrons' and holes', whose masses depend strongly on the functional, and whose real carriers often hop as small polarons."}}, "run_times": {"this_property": ["r²SCAN+rVV10 single point with band energies, 7 runs (48 atoms, 24 k-points): from 10 s (bands at 134 k-points) to 56 s (bands at 320 k-points) on 16 vCPUs, summing to 2.9 min.", "BoltzTraP2, band interpolation and Boltzmann transport (48 atoms, 12 bands, 635 irreducible k-points): 25 s on 4 vCPUs (AMD EPYC).", "Together these used 47 vCPU-minutes."]}}